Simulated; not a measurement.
{"formula": "CsOs2O6", "space_group": "Fd-3m", "property": "relaxed structure and ground state", "method": {"name": "revPBE+D3", "program": "dft", "in_general": "The crystal is relaxed with density functional theory in a plane-wave PAW code, using revPBE+D3, with spin. That is revPBE, a GGA functional, with the D3(BJ) correction for dispersion forces. DFT starts from a learned potential's guess (PET-MAD or PET-OMat) where that lies near the starting structure, and from the starting structure too where the guess goes far. A few collinear magnetic orders are tried wherever a moment survives, and the relaxation keeps the starting symmetry unless such an order lowers it. All this is at 0 K, for perfectly ordered crystals, without zero-point energy, spin–orbit coupling or a Hubbard U."}, "values": {"volume_Å3_per_atom": 14.84, "density_g_per_cm3": 7.58, "formation_energy_eV_per_atom": -1.126, "band_gap_eV": 0.0, "magnetic_order": "none"}, "structure": {"origin_choice": 2, "cell": {"a": 10.222}, "sites": [["Cs", "8a", 0.125, 0.125, 0.125], ["Os", "16d", 0.5, 0.5, 0.5], ["O", "48f", 0.4359, 0.125, 0.125]], "relaxed_in": "revPBE+D3", "starting_structure": "a calculated one from the Materials Project", "before_relaxation": {"space_group": "Fd-3m", "origin_choice": 2, "cell": {"a": 10.191}, "sites": [["Cs", "8a", 0.125, 0.125, 0.125], ["Os", "16d", 0.5, 0.5, 0.5], ["O", "48f", 0.436, 0.125, 0.125]]}}, "notes_on_the_results": {"notes": ["Relaxed CsOs₂O₆: space group Fd-3m, 18 atoms in the primitive cell, 14.84 Å³ per atom, 7.58 g/cm³", "Neighbours: Cs has 18 O (6 at 3.18 and 12 at 3.67 Å). Os has 6 O at 1.92 Å [OsO₆ octahedron]. O has 2 Os at 1.92 Å (140° apart) and 3 Cs (1 at 3.18 and 2 at 3.67 Å). The shortest Os–Os distance is 3.61 Å.", "Formation energy: −1.126 eV per atom, from bcc Cs (space group Im-3m), hcp Os (space group P6_3/mmc) and O₂ molecules.", "Magnetism: no moments. No lower state came from starting with parallel or opposed spins.", "Band gap (revPBE+D3): none, so it is a metal. The density of states at the Fermi level, averaged over about 0.1 eV, is 0.31 per eV per atom."]}, "run_times": {"this_calculation": ["revPBE+D3 single point, 9 runs: from 10 s (18 atoms, 4×4×4 k-mesh, light settings) to 57 s (36 atoms, 32 k-points, spin-polarised, light settings) on 4 vCPUs, summing to 3.4 min.", "revPBE+D3 relaxation (18 atoms, 6×6×6 k-mesh, 5 steps): 33 s on 4 vCPUs (Intel Xeon).", "revPBE+D3 single point with band energies (18 atoms, 6×6×6 k-mesh, bands at 47 k-points): 14 s on 4 vCPUs (Intel Xeon).", "s-dftd3, D3 dispersion energies at several volumes (18 atoms): 1 s on 4 vCPUs (AMD EPYC).", "Together these used 17 vCPU-minutes."]}}